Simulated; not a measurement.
{"formula": "Rb3Pm2SmO6", "space_group": "C2/m", "property": "orbital make-up of the electronic states", "method": {"name": "r²SCAN, with Löwdin's projections of the states", "program": "our DFT code", "known_error": "In our tests on 61 crystals, our DFT code and VASP agreed within 0.05 eV on a centre and 1 point on a share nine times in ten, but another choice of orbitals often changes a share by 10 to 60% of itself, and typically moves a centre by 0.1 eV, or by 0.3 for an early metal's d and 0.7 for a metal's p."}, "notes": ["Our DFT code projects the states on free atoms' orbitals, made orthogonal by Löwdin's method, and our own script averages over energy, so counts and shares are approximate.", "A shell's centre is the mean energy of the middle 80% of its filled states, over all its element's atoms, and its marks are the means around their 10% and 90% points. Its count includes its share of the bonds, so a formally empty shell has one too.", "What a shell has below the lowest energy that is counted, as in the 2s bands of N, O and F, is left out, so its count can be short.", "Energies are from the valence-band top, and states are counted down to −12 eV, or −17 for Rb 4p. A shell may have gaps between its marks, so its centre is a mean and needn't be a level. Weight in a distant band can pull a mark far out, and the centre too.", "The shares of the highest filled and the lowest empty state are means over any states that are degenerate with them. Those within 0.3 eV can differ, since a flatter band nearby can outweigh that state.", "The rest of the states lies in shells that aren't named, such as most elements' outer s, or in no orbital, as between the atoms. Most metals' empty p shells aren't projected on, so their neighbours' counts and shares take in part of that weight.", "The d shells of Pm and Sm are wide enough to take in part of the neighbours' states, so their weight in the filled states can be too high.", "These states are calculated without spin–orbit coupling, which would split Rb 4p.", "The remaining notes are on the crystal's structure and ground state.", "Pm and Sm are calculated as trivalent, with their 4f electrons held in the core, so those moments and levels are left out. Their PAW files are pslibrary's, regenerated with an added f projector that was set by agreement with VASP.", "Sm's empty 4f level may really lie below the conduction band, and narrow the gap.", "The gap in r²SCAN is usually too narrow, unless a real 4f level lies inside it."], "values": {"filled_shells": {"Rb 4p": {"electrons_per_atom": 5.9, "centre_eV": -9.91, "lower_mark_eV": -10.5, "upper_mark_eV": -9.6}, "Pm 5d": {"electrons_per_atom": 1.3, "centre_eV": -1.46, "lower_mark_eV": -2.1, "upper_mark_eV": -0.6}, "Sm 5d": {"electrons_per_atom": 1.3, "centre_eV": -1.45, "lower_mark_eV": -2.0, "upper_mark_eV": -0.6}, "O 2p": {"electrons_per_atom": 5.0, "centre_eV": -0.91, "lower_mark_eV": -1.8, "upper_mark_eV": -0.2}}, "shares_within_0.3_eV_of_the_valence_band_top_percent": {"O 2p": 94, "Pm 5d": 1, "the rest": 5}, "shares_within_0.3_eV_of_the_conduction_band_bottom_percent": {"Pm 5d": 40, "Sm 5d": 17, "O 2p": 6, "the rest": 37}, "shares_of_the_highest_filled_state_percent": {"O 2p": 97, "the rest": 3}, "shares_of_the_lowest_empty_state_percent": {"Pm 5d": 39, "Sm 5d": 18, "O 2p": 5, "the rest": 37}}, "structure": {"cell": {"a": 6.239, "b": 10.807, "c": 6.87, "beta": 107.62}, "sites": [["Rb", "2a", 0, 0, 0], ["Rb", "4g", 0, 0.3336, 0], ["Pm", "4h", 0, 0.1667, 0.5], ["Sm", "2d", 0, 0.5, 0.5], ["O", "4i", 0.2289, 0, 0.6807], ["O", "8j", 0.2259, 0.3343, 0.6807]], "relaxed_in": "r²SCAN", "starting_structure": "a calculated one from the Alexandria database"}, "ground_state": {"method": "r²SCAN", "program": "our DFT code", "energy_above_hull_meV_per_atom": 0, "magnetic_order_without_4f_moments": "none"}, "notes_on_the_results": {"notes": ["The highest energy at which Rb 4p holds most of the states is −9.41 eV, and the next band begins 7.00 eV above that."]}, "run_times": {"this_property": ["Our DFT code, r²SCAN single point with density of states (12 atoms, 100 k-points, 1,089-point k-mesh for the density of states): 57 s on 16 vCPUs (Intel Xeon)."]}}